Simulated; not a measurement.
{"material": "amorphous Ta₀.₇Si₀.₃O₁.₇₁N₀.₄₃ on 4H-SiC", "family": "amorphous insulators on GaN and silicon carbide", "design": {"channel": "4H-SiC", "host": "Ta", "guest": "Si", "share": 0.3, "nitrogen": 0.2}, "what": "one cell of amorphous Ta₀.₇Si₀.₃O₁.₇₁N₀.₄₃", "formula": "Ta23N13O58Si10", "method": "Quenched from the melt with the learned potential PET-MAD, which also gave the vibrations, and relaxed with its cell in r²SCAN (our DFT code). The gap with vibrations is from one snapshot, so its difference from the gap at rest is noisy. A gap is at Γ. It passes over one filled level for every 20 anions, and up to as many empty ones that are spread over fewer than ten atoms. The optical permittivity is from r²SCAN in VASP.", "check_against_measurements": {"summary": "Barriers for holes were compared with 18 photoemission values from three groups, mostly of simple oxides on GaN. A change of insulator within one group's values was 0.63 eV off, against 1.03 eV for predicting no change, but among the metal oxides alone it was hardly better than predicting no change. Barriers for electrons failed the same check (1.6 eV off, no better than no change), and oxynitrides, the interface's own dipole and the other properties are unchecked.", "properties": {"barrier for holes": {"bar": "missed, with an error in a change of 0.63 eV, where 0.5 was allowed and predicting no change gives 1.03", "least_change_taken_as_resolved": "0.65 eV"}}, "failed": {"barrier for electrons": "an error in a change of 1.63 eV, against a bar of 0.50 and 1.60 for predicting no change"}}, "known_limit": "Against 12 measured cases on GaN and SiC, ten of this method's conduction edges were within about 0.8 eV, as often high as low. MgO's was about 3 eV too low, and that of an oxide of Al and Ti 1.5 eV too high. So a change in the barrier for electrons between insulators was no better than predicting none.", "caveats": ["By our own rule, a cell is partly crystallised if its cations' strongest Bragg peak is over half a perfect crystal's. Glassy ones have 0.15 to 0.4 of it, and some lie between.", "The hybrid's gaps of these glasses can miss those of real films by about 2 eV either way. Silica's is 9.9 eV against a measured 8.9 (Afanas'ev and Stesmans, 2000), and MgO's barriers on GaN are 2.3 eV for holes and 0.1 for electrons, against a measured 1.2 and 2.8 (Supardan and colleagues, 2019)."], "quench_ps": 14.1, "partly_crystallised": false, "density_g_cm3": 6.147, "optical_permittivity_zz": 4.02, "gap_ev": {"r2scan": 3.313, "hse06": 4.192, "dielectric_dependent_pbe0": 4.939, "dielectric_dependent_pbe0_with_vibrations": 4.769}, "cations": {"Si": {"anions_around": 4.0, "median_bond_angstrom": 1.637}, "Ta": {"anions_around": 5.783, "median_bond_angstrom": 1.991}}, "largest_force_left_ev_angstrom": 0.05, "structure_from_learned_potential": {"lattice_angstrom": [[11.449, 0.0, 0.0], [0.0, 11.449, 0.0], [0.0, 0.0, 11.449]], "sites_fractional": [["O", 0.4993, 0.8132, 0.3196], ["Si", 0.7628, 0.0554, 0.2223], ["Ta", 0.5233, 0.9691, 0.3757], ["Ta", 0.5472, 0.1975, 0.8772], ["O", 0.2394, 0.2054, 0.6498], ["O", 0.1003, 0.3773, 0.5954], ["O", 0.1053, 0.9602, 0.3059], ["Ta", 0.5087, 0.7755, 0.5743], ["Si", 0.0177, 0.9315, 0.9576], ["Ta", 0.4402, 0.6177, 0.9629], ["O", 0.2431, 0.4402, 0.0993], ["N", 0.2906, 0.3174, 0.4387], ["Ta", 0.8802, 0.6746, 0.2947], ["Ta", 0.4318, 0.4234, 0.7639], ["O", 0.0051, 0.8674, 0.6904], ["O", 0.6005, 0.9001, 0.509], ["O", 0.9246, 0.8297, 0.2678], ["O", 0.4935, 0.0603, 0.9495], ["Ta", 0.2432, 0.9255, 0.3913], ["O", 0.8583, 0.3931, 0.3284], ["Ta", 0.4809, 0.9134, 0.8661], ["Si", 0.8749, 0.8628, 0.7449], ["O", 0.2099, 0.7775, 0.7448], ["O", 0.491, 0.7696, 0.9573], ["N", 0.4792, 0.1338, 0.5079], ["O", 0.6519, 0.9161, 0.8842], ["O", 0.6229, 0.1824, 0.7196], ["O", 0.1531, 0.2753, 0.8755], ["O", 0.1089, 0.5031, 0.7989], ["Ta", 0.7789, 0.5908, 0.6309], ["N", 0.7662, 0.0361, 0.0771], ["O", 0.1543, 0.5942, 0.5829], ["Ta", 0.624, 0.5809, 0.1542], ["N", 0.8836, 0.9085, 0.8914], ["O", 0.7824, 0.3741, 0.9544], ["N", 0.9654, 0.1747, 0.7184], ["O", 0.2486, 0.2189, 0.2279], ["Ta", 0.9589, 0.3999, 0.1876], ["O", 0.2395, 0.088, 0.4556], ["O", 0.01, 0.9596, 0.0949], ["N", 0.7579, 0.1333, 0.8817], ["O", 0.5148, 0.3684, 0.6246], ["Ta", 0.5968, 0.2511, 0.5506], ["O", 0.4767, 0.5787, 0.7968], ["O", 0.3971, 0.6787, 0.4964], ["O", 0.6284, 0.6651, 0.5928], ["Si", 0.9857, 0.9522, 0.2334], ["O", 0.3036, 0.4237, 0.6609], ["O", 0.4073, 0.2595, 0.8258], ["Si", 0.2352, 0.332, 0.5742], ["O", 0.9192, 0.5626, 0.181], ["N", 0.6179, 0.5556, 0.9881], ["Ta", 0.7234, 0.4665, 0.3895], ["N", 0.6693, 0.4313, 0.2084], ["O", 0.5047, 0.143, 0.2867], ["O", 0.1871, 0.9996, 0.6776], ["O", 0.7416, 0.5276, 0.7794], ["N", 0.3767, 0.9155, 0.5172], ["O", 0.0921, 0.3844, 0.2739], ["Ta", 0.3553, 0.0572, 0.6022], ["O", 0.0986, 0.8172, 0.9407], ["O", 0.4263, 0.352, 0.241], ["O", 0.6702, 0.9832, 0.3002], ["O", 0.9402, 0.5412, 0.6403], ["O", 0.9115, 0.2604, 0.1136], ["Ta", 0.1674, 0.4262, 0.9367], ["Ta", 0.5765, 0.2852, 0.2118], ["Ta", 0.8015, 0.1325, 0.7056], ["Ta", 0.1139, 0.1469, 0.7697], ["N", 0.8058, 0.6141, 0.4316], ["O", 0.0462, 0.6503, 0.3643], ["Si", 0.2268, 0.7916, 0.8867], ["O", 0.2722, 0.772, 0.3278], ["O", 0.6152, 0.3186, 0.398], ["Si", 0.0743, 0.5035, 0.6589], ["O", 0.8196, 0.7415, 0.7044], ["Si", 0.7615, 0.9867, 0.9396], ["O", 0.7269, 0.1942, 0.2215], ["O", 0.3376, 0.4599, 0.9095], ["O", 0.3619, 0.9941, 0.2973], ["Si", 0.6888, 0.4631, 0.8945], ["O", 0.4811, 0.8124, 0.7281], ["O", 0.8031, 0.9719, 0.682], ["Ta", 0.4296, 0.6566, 0.315], ["N", 0.453, 0.6198, 0.1468], ["O", 0.4377, 0.0287, 0.7379], ["O", 0.3159, 0.8994, 0.9056], ["O", 0.0844, 0.0405, 0.8927], ["O", 0.0367, 0.4353, 0.033], ["O", 0.7245, 0.4385, 0.5548], ["Ta", 0.3422, 0.1815, 0.3513], ["O", 0.5866, 0.3758, 0.8438], ["O", 0.7578, 0.191, 0.5564], ["O", 0.8934, 0.0491, 0.2767], ["Ta", 0.7665, 0.221, 0.0353], ["Ta", 0.2612, 0.4008, 0.2541], ["Si", 0.1408, 0.8639, 0.6584], ["N", 0.5936, 0.2507, 0.0431], ["N", 0.2838, 0.5495, 0.3398], ["O", 0.5698, 0.5755, 0.3499], ["O", 0.7348, 0.6932, 0.2036], ["O", 0.2781, 0.6739, 0.9439], ["O", 0.1576, 0.8253, 0.5204], ["Ta", 0.1885, 0.6549, 0.4339]]}, "structure_after_r2scan": {"lattice_angstrom": [[11.462, 0.095, -0.01], [0.095, 11.827, -0.217], [-0.01, -0.217, 11.07]], "sites_fractional": [["O", 0.5068, 0.795, 0.3644], ["Si", 0.7558, 0.0626, 0.2279], ["Ta", 0.5256, 0.961, 0.3983], ["Ta", 0.5477, 0.1963, 0.8762], ["O", 0.2344, 0.2041, 0.6441], ["O", 0.1014, 0.3796, 0.5848], ["O", 0.1018, 0.9489, 0.3067], ["Ta", 0.5065, 0.7709, 0.5694], ["Si", 0.0167, 0.9374, 0.9585], ["Ta", 0.4455, 0.6289, 0.9594], ["O", 0.2356, 0.4472, 0.1006], ["N", 0.2929, 0.3055, 0.4299], ["Ta", 0.8819, 0.673, 0.2988], ["Ta", 0.4319, 0.4203, 0.7664], ["O", 0.0085, 0.8658, 0.6846], ["O", 0.6023, 0.9043, 0.5327], ["O", 0.9175, 0.826, 0.2682], ["O", 0.497, 0.0656, 0.9502], ["Ta", 0.2486, 0.9166, 0.3797], ["O", 0.866, 0.3866, 0.3419], ["Ta", 0.4822, 0.917, 0.8687], ["Si", 0.8774, 0.866, 0.7376], ["O", 0.2178, 0.7908, 0.7444], ["O", 0.5016, 0.7726, 0.9541], ["N", 0.4798, 0.1178, 0.4951], ["O", 0.6532, 0.921, 0.8771], ["O", 0.6207, 0.1721, 0.712], ["O", 0.1543, 0.2732, 0.8751], ["O", 0.1066, 0.499, 0.8], ["Ta", 0.7799, 0.5942, 0.6376], ["N", 0.7604, 0.0413, 0.0782], ["O", 0.1516, 0.5944, 0.5889], ["Ta", 0.625, 0.5774, 0.1593], ["N", 0.8846, 0.9138, 0.8878], ["O", 0.7827, 0.3687, 0.953], ["N", 0.9636, 0.1708, 0.7156], ["O", 0.259, 0.2269, 0.2049], ["Ta", 0.9617, 0.3952, 0.1928], ["O", 0.2365, 0.0788, 0.4434], ["O", 1.0, 0.9642, 0.1002], ["N", 0.7597, 0.1312, 0.8782], ["O", 0.5062, 0.3487, 0.6176], ["Ta", 0.5929, 0.2375, 0.5417], ["O", 0.4772, 0.5727, 0.7915], ["O", 0.3802, 0.6797, 0.5099], ["O", 0.6265, 0.6684, 0.5967], ["Si", 0.9756, 0.9458, 0.2413], ["O", 0.3034, 0.4168, 0.6584], ["O", 0.4089, 0.264, 0.8316], ["Si", 0.2343, 0.3264, 0.5705], ["O", 0.9227, 0.5546, 0.1907], ["N", 0.613, 0.5477, 0.9888], ["Ta", 0.7306, 0.4636, 0.3935], ["N", 0.6811, 0.4334, 0.21], ["O", 0.487, 0.1715, 0.2658], ["O", 0.1845, 0.0032, 0.6747], ["O", 0.7467, 0.534, 0.7898], ["N", 0.3708, 0.9162, 0.5188], ["O", 0.0968, 0.3813, 0.277], ["Ta", 0.35, 0.0594, 0.5999], ["O", 0.1032, 0.828, 0.9446], ["O", 0.4335, 0.3845, 0.2191], ["O", 0.6561, 0.9995, 0.3055], ["O", 0.9388, 0.5386, 0.6402], ["O", 0.9144, 0.2569, 0.117], ["Ta", 0.1653, 0.4223, 0.9368], ["Ta", 0.5737, 0.2981, 0.2114], ["Ta", 0.8022, 0.1271, 0.6969], ["Ta", 0.1114, 0.1449, 0.7713], ["N", 0.8067, 0.6112, 0.4352], ["O", 0.0477, 0.6581, 0.3697], ["Si", 0.2326, 0.8018, 0.8915], ["O", 0.2777, 0.7649, 0.3195], ["O", 0.6158, 0.3212, 0.3978], ["Si", 0.0729, 0.5012, 0.6564], ["O", 0.8228, 0.7459, 0.7013], ["Si", 0.7613, 0.9907, 0.9362], ["O", 0.7251, 0.1985, 0.2245], ["O", 0.3337, 0.464, 0.908], ["O", 0.3764, 0.9827, 0.2929], ["Si", 0.6901, 0.457, 0.8932], ["O", 0.473, 0.8177, 0.7266], ["O", 0.8095, 0.9713, 0.6694], ["Ta", 0.4266, 0.6479, 0.3202], ["N", 0.4553, 0.632, 0.1478], ["O", 0.43, 0.0298, 0.7391], ["O", 0.3213, 0.9048, 0.9204], ["O", 0.0809, 0.0442, 0.8964], ["O", 0.0316, 0.427, 0.0321], ["O", 0.7196, 0.4491, 0.5634], ["Ta", 0.3334, 0.1699, 0.3351], ["O", 0.5927, 0.3726, 0.8304], ["O", 0.7573, 0.1887, 0.5469], ["O", 0.8825, 0.0412, 0.2909], ["Ta", 0.7695, 0.221, 0.0364], ["Ta", 0.2674, 0.4011, 0.2542], ["Si", 0.1443, 0.8699, 0.6569], ["N", 0.5975, 0.2568, 0.0386], ["N", 0.2843, 0.5478, 0.3452], ["O", 0.5675, 0.5699, 0.3538], ["O", 0.7369, 0.686, 0.2019], ["O", 0.2853, 0.6857, 0.9419], ["O", 0.1638, 0.8269, 0.5155], ["Ta", 0.1907, 0.6581, 0.4428]]}, "run_times": ["r²SCAN and HSE06 on the channel's crystal in our DFT code (8 atoms): 8 s on 16 vCPUs (Intel Xeon).", "melt, quench and vibrations of the glass with PET-MAD, 6 runs (104 atoms): 2,052 to 2,814 s each on 4 vCPUs (AMD EPYC).", "r²SCAN relaxation of the glass in our DFT code, 6 runs (104 atoms): 312 to 762 s each on 16 vCPUs (Intel Xeon).", "levels of the glass in our DFT code, once with HSE06 and twice with dielectric-dependent PBE0, 6 runs (104 atoms): 174 to 1,198 s each on 16 vCPUs (AMD EPYC, Intel Xeon).", "melt and quench of the insulator on the channel with PET-MAD, 10 runs (273 atoms): 737 to 3,133 s each on 16 vCPUs (AMD EPYC, Intel Xeon).", "r²SCAN relaxation of the stack in our DFT code, 10 runs (369 atoms): 167 to 811 s each on 16 vCPUs (Intel Xeon)."]}